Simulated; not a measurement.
{"fragment": "CH3CH2I", "formula": "C2H5I", "covered_by": "CH2CHCH2*, 3 in the cell, or 2.9 a nm²", "face": "Ru(0001)", "about": "Part of a network of reactions for the thermal atomic layer deposition of Ru on itself. The slab was cut from the crystal at rev-vdW-DF2's lattice (a = 2.711, c = 4.276 Å), and is 6.4 Å thick, with its lowest 50% of atoms held. In rev-vdW-DF2's tests of this slab with Cl, CO and an adatom, a finer k-mesh than the energies' moved an energy of adsorption by up to 0.01 eV (0.5%), a wider cell (where the site was the same) by 0.01 eV (0.6%), and more held layers by 0.07 eV (3.3%), where the percentages are of those energies' mean size.", "method": "Plane-wave PAW DFT in our DFT code. rev-vdW-DF2 made the structures and vibrations, from starts that learned potentials proposed, and r²SCAN+rVV10, optB88-vdW and RPBE are single points on those structures. optB88-vdW is close kin to rev-vdW-DF2, so their agreement shows little. RPBE has no dispersion, so it binds large fragments too weakly, to the slab and to each other. A star marks what is adsorbed. Energies are electronic, with no zero-point energy unless they say so. PET-MAD ran with D3 dispersion. The slab is Ru64, with its lowest 32 atoms held, in a cell of 1.02 nm² by 25 Å, with a dipole correction. Its k-mesh is 2×2 shifted for structures and 3×3 shifted for energies, which are extrapolated from a Gaussian smearing of 0.2 eV. Each energy had a search for lower electronic states. rev-vdW-DF2's also tested for a magnet, and the other methods have spin only where it found one. In a bond or a structure the slab's atoms are marked (s) and the layer's (l), and z is from the slab's highest atom under the layer alone. Atoms count as bonded within 1.22 times the sum of their covalent radii plus 0.1 Å, and hollows of different stacking aren't told apart. Wavenumbers are with the slab held still, so by the reduced mass the stretch of a bond to one of its atoms is too low, by up to about half where that atom is much the lighter. The layer is held still too, so the stretch of a heavy atom's bond to one of its light atoms can be several times too low. The layer's copies are spectators, and whatever the equation names is added to them. Every structure has that same count, which stay whole on the slab but are arranged anew, and its energy is taken against the layer alone, as its own search arranged it, which needn't be the lowest way. What is added can squeeze the spectators into the rest of a small cell, which can cost more than on a wide face at this coverage. Only a metal atom that is added, bare or in a complex, may bond to spectators, and not if one of its ligands is their like. Any other bond to one counts as another species, and so as another step. Whether such a layer would form, or last at a process's temperature, isn't tested here.", "the_layer_alone_in_rev-vdW-DF2": {"copies_by_their_bonds": {"C to 1 Ru (×3)": 2, "C to 1 Ru; C to 2 Ru (×2)": 1}}, "known_errors": ["Against 9 binding energies of H, O and small molecules on Ru, Rh and Ir, derived from measurements, the mean absolute error was 0.33 eV (29% of the mean size) in rev-vdW-DF2, 0.49 (43%) in r²SCAN+rVV10, 0.33 (29%) in optB88-vdW and 0.29 (25%) in RPBE. In rev-vdW-DF2, all of them were too strong. RPBE's error is mostly that of NH₃ and two alkanes, which it binds too weakly or not at all. In rev-vdW-DF2, 7 differences between them of over 0.2 eV (0.61 on average) were 25% off, and 100% had the right sign. So rev-vdW-DF2 missed our pass mark (0.2 eV and 25%, with differences under 50% off and 85% right in sign). Trends between faces are barely tested. No measured case had a halogen, a precursor or a large ligand, or was on Mo or a compound.", "That check is of clean faces. Among spectators only two values were checked, water's binding among O on Ru and CO's barrier to burning among O on Rh (with 0.44 of a layer, against the measured 0.5), and the mean absolute error was 0.18 eV (20% of the mean size) in rev-vdW-DF2, 0.33 (37%) in r²SCAN+rVV10, 0.18 (21%) in optB88-vdW and 0.27 (30%) in RPBE. These are too few for a pass.", "A lower arrangement may exist. A fragment that is no step's reactant has seldom had such a start.", "Of 161 random states and tops on covered faces, a search twice as long from another seed found one lower by over 0.1 eV for 29 (18%), by 1.12 eV at most, and only a higher one for 25. It found one for 1 of the 2 that had none.", "In 14 random cases with no spin in the narrower cells, VASP's r²SCAN+rVV10 gave the saddles' heights over their two ends within 0.008 eV of this program's on average (1.0% of their mean size), and 0.04 eV at worst."], "search": "The learned potential PET-MAD relaxed 72 starts, and then 32 changes to the lowest. Another learned potential relaxed the lowest again. DFT relaxed 5 of the proposed structures.", "reaction": "CH3CH2I(g) → CH3CH2I*", "its_energy_eV": {"covered": {"rev-vdW-DF2": -1.15, "r²SCAN+rVV10": -1.33, "optB88-vdW": -1.19, "RPBE": 0.11, "range": "1.44 eV, 152% of their mean size (0.18 eV without RPBE)", "signs": "differ, but only by RPBE's"}, "clean": {"rev-vdW-DF2": -1.43, "r²SCAN+rVV10": -1.64, "optB88-vdW": -1.4, "RPBE": -0.44}}, "rise_from_the_clean_face_eV": {"rev-vdW-DF2": 0.28, "r²SCAN+rVV10": 0.31, "optB88-vdW": 0.21, "RPBE": 0.56, "range": "0.35 eV, 103% of their mean size (0.10 eV without RPBE)", "signs": "agree"}, "in_rev-vdW-DF2": {"bonded": "I to 3 Ru", "bonded_on_the_clean_face": "I to 3 Ru", "bonds_to_the_slab_Å": {"I8–Ru(s)": [2.74, 2.78, 2.96]}, "own_bonds_Å": {"C1–H2": 1.11, "C1–H3": 1.1, "C1–H4": 1.11, "C1–C5": 1.5, "C5–H6": 1.1, "C5–H7": 1.1, "C5–I8": 2.37}, "bader_charge_e": -0.03, "bader_charges_e": {"C1": 0.02, "H2": 0.01, "H3": 0.0, "H4": 0.0, "C5": -0.13, "H6": 0.02, "H7": 0.02, "I8": 0.02}, "work_function_eV": {"the_layer_alone": 3.92, "with_it": 3.6}, "wavenumbers_cm-1": "50 58 62 81 105 119 197 263 301 668 860 895 1014 1074 1194 1350 1412 1425 1428 2870 2926 2986 2992 3068", "to_the_nearest_spectators_Å": ["H4–H(l) 2.07", "H4–H(l) 2.22", "I8–H(l) 3.30"], "structure_Å": "C1 0.00 0.00 3.79; H2 0.70 -0.58 4.42; H3 0.05 1.05 4.11; H4 0.37 -0.06 2.75; C5 -1.39 -0.54 3.88; H6 -1.51 -1.59 3.56; H7 -1.93 -0.33 4.82; I8 -2.74 0.58 2.29; Ru(s) -2.87 -0.84 -0.04; Ru(s) -4.24 1.52 -0.09; Ru(s) -1.51 1.49 -0.03; H(l) 1.82 1.21 2.01; H(l) 1.08 -2.16 2.53; H(l) -4.37 -2.27 2.53"}, "run_times": ["a search for a fragment's layers with the learned potential PET-MAD (136 atoms): 3,846 s on 16 vCPUs (AMD EPYC).", "anneals by molecular dynamics, and relaxations with a learned potential, and not DFT (88 atoms): 125 s on one shared H100.", "relaxations with a learned potential, and not DFT, 2 runs (88 to 96 atoms): 2 s each on one shared H100.", "rev-vdW-DF2 relaxation of a slab in our DFT code, 9 runs (88 to 96 atoms): 64 to 357 s each on 16 vCPUs (AMD EPYC, Intel Xeon).", "rev-vdW-DF2 single point on a slab in our DFT code, with a search for lower electronic states, 3 runs (88 to 96 atoms): 24 to 602 s each on 16 vCPUs (AMD EPYC, Intel Xeon).", "a search for a fragment's poses with the learned potential PET-MAD (72 atoms): 176 s on 16 vCPUs (AMD EPYC).", "a search for a fragment's poses among spectators with the learned potential PET-MAD (96 atoms): 293 s on 16 vCPUs (AMD EPYC).", "r²SCAN+rVV10 single point on a slab in our DFT code, with a search for lower electronic states, 2 runs (88 to 96 atoms): 158 to 362 s each on 16 vCPUs (AMD EPYC, Intel Xeon).", "optB88-vdW single point on a slab in our DFT code, with a search for lower electronic states, 2 runs (88 to 96 atoms): 54 to 55 s each on 16 vCPUs (AMD EPYC).", "RPBE single point on a slab in our DFT code, with a search for lower electronic states, 2 runs (88 to 96 atoms): 42 to 66 s each on 16 vCPUs (AMD EPYC, Intel Xeon).", "rev-vdW-DF2 force constants of an adsorbate by finite differences in our DFT code, 2 runs (96 atoms): 552 to 805 s each on 16 vCPUs (Intel Xeon)."]}